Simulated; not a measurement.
{"formula": "BaPdF6", "space_group": "R-3", "property": "phonon spectrum", "method": {"name": "harmonic phonons by finite displacements in r²SCAN", "program": "Our DFT code for the forces and phonopy 4.13 for the interpolation, with our own scripts for the force constants and sums", "known_error": "In our tests of r²SCAN, 11 of 136 crystals with a measured structure had an imaginary mode, and in 7 crystals whose lowest mode was at 20i to 73i cm⁻¹, VASP's lay within 9 cm⁻¹ of it."}, "notes": ["The force constants are from frozen waves at 4 distinct wavevectors, on a superlattice that is at least 10 Å across.", "The LO–TO splitting is from Born charges and ε∞ found by perturbation theory in our DFT code with r²SCAN.", "The optical frequencies at Γ are without the shift of the longitudinal modes.", "The zone's boundary is listed only where a wave doubles the cell.", "The dispersion's lines are in the reciprocal axes of the conventional cell, and run from Γ up to the wave that doubles the primitive cell. A point with * is interpolated, which is least sure for the lowest branches, and can make a real mode imaginary. At ζ = 0 the longitudinal modes have their shift for that direction.", "A negative frequency is an imaginary one.", "Wavevectors q are in the reciprocal axes of the conventional cell.", "The remaining notes are on the crystal's structure and ground state.", "In our tests on compounds of Rh, Ir, Pd, Pt or Au with oxygen or a halogen, the gap in r²SCAN was typically 30 to 50% narrower than HSE06's, which may itself be too wide."], "caution": "Some of these results are doubtful; see the notes after them.", "structure": {"cell": {"a": 5.366, "c": 15.119}, "sites": [["Ba", "3a", 0, 0, 0], ["Pd", "3b", 0, 0, 0.5], ["F", "18f", 0.0118, 0.4331, 0.0921]], "relaxed_in": "r²SCAN", "starting_structure": "a calculated one from the Alexandria database"}, "values": {"has_imaginary_modes": true, "most_imaginary_frequency_cm-1": -50, "most_imaginary_at": "q = (0, 0, 3/2)", "highest_frequency_cm-1": 654, "optical_frequencies_at_gamma_cm-1": [78, 81, 81, 92, 92, 125, 217, 217, 240, 241, 243, 243, 291, 294, 294, 554, 554, 576, 583, 583, 600], "highest_longitudinal_frequency_at_gamma_cm-1": 652, "frequencies_at_zone_boundary_cm-1": {"q = (0, 0, 3/2)": [-50, -50, -28, 61, 61, 92, 92, 104, 138, 233, 233, 238, 238, 248, 249, 294, 298, 298, 548, 548, 574, 595, 595, 654], "q = (1/2, 0, 1/2)": [-43, -12, 37, 65, 78, 99, 102, 108, 160, 214, 219, 232, 236, 246, 251, 282, 291, 310, 552, 556, 572, 590, 593, 629], "q = (0, 1/2, 1)": [-10, 43, 43, 44, 75, 97, 102, 111, 124, 215, 229, 233, 236, 249, 264, 280, 291, 294, 552, 561, 572, 589, 596, 621]}, "dispersion_cm-1": {"(ζ, 0, 0)": {"ζ = 0": [0, 0, 0, 78, 81, 81, 92, 125, 132, 217, 219, 240, 241, 243, 243, 291, 294, 304, 554, 554, 576, 583, 600, 631], "ζ = 3/8*": [-40, 12, 38, 65, 78, 95, 101, 109, 154, 213, 220, 233, 238, 247, 250, 283, 290, 308, 552, 556, 574, 591, 593, 627], "ζ = 1/2*": [-44, 21, 28, 75, 78, 94, 100, 110, 152, 214, 223, 232, 237, 248, 252, 282, 291, 307, 552, 554, 572, 592, 597, 625], "ζ = 3/4*": [-42, -13, 40, 62, 75, 87, 96, 103, 142, 225, 226, 235, 237, 245, 253, 289, 296, 300, 549, 552, 571, 591, 606, 631], "ζ = 9/8*": [-42, -22, 27, 55, 71, 86, 97, 98, 141, 226, 229, 237, 241, 242, 253, 292, 296, 298, 548, 551, 574, 594, 595, 647], "ζ = 3/2": [-10, 43, 43, 44, 75, 97, 102, 111, 124, 215, 229, 233, 236, 249, 264, 280, 291, 294, 552, 561, 572, 589, 596, 621]}, "(ζ, ζ, 0)": {"ζ = 0": [0, 0, 0, 78, 81, 81, 92, 125, 132, 217, 219, 240, 241, 243, 243, 291, 294, 304, 554, 554, 576, 583, 600, 631], "ζ = 1/6*": [-18, 1, 34, 56, 81, 95, 99, 107, 153, 215, 218, 236, 238, 243, 249, 284, 293, 306, 552, 555, 575, 590, 594, 628], "ζ = 1/4*": [-37, -18, 41, 66, 85, 95, 100, 109, 153, 213, 219, 235, 240, 245, 251, 281, 292, 305, 552, 553, 573, 592, 598, 623], "ζ = 7/24*": [-39, -16, 43, 73, 83, 94, 99, 108, 150, 212, 220, 234, 241, 247, 252, 281, 291, 304, 550, 555, 572, 592, 603, 619], "ζ = 1/3*": [-36, 7, 41, 75, 82, 94, 97, 108, 145, 212, 222, 234, 241, 250, 251, 281, 291, 301, 549, 556, 571, 591, 607, 614], "ζ = 1/2": [-10, 43, 43, 44, 75, 97, 102, 111, 124, 215, 229, 233, 236, 249, 264, 280, 291, 294, 552, 561, 572, 589, 596, 621]}, "(0, 0, ζ)": {"ζ = 0": [0, 0, 0, 81, 81, 92, 92, 123, 125, 217, 217, 240, 243, 243, 249, 294, 294, 299, 554, 554, 576, 583, 583, 652], "ζ = 3/8*": [12, 12, 24, 70, 70, 96, 96, 104, 139, 219, 219, 240, 242, 242, 250, 294, 294, 298, 553, 553, 576, 585, 585, 652], "ζ = 3/4*": [-14, -14, 35, 56, 56, 90, 96, 96, 145, 225, 225, 241, 241, 241, 251, 296, 296, 296, 550, 550, 575, 590, 590, 653], "ζ = 9/8*": [-42, -42, 2, 58, 58, 94, 94, 97, 142, 230, 230, 239, 239, 244, 251, 294, 297, 297, 549, 549, 574, 594, 594, 653], "ζ = 3/2": [-50, -50, -28, 61, 61, 92, 92, 104, 138, 233, 233, 238, 238, 248, 249, 294, 298, 298, 548, 548, 574, 595, 595, 654]}}, "density_of_states": {"bin_width_cm-1": 40, "percent_of_modes": [6, 7, 14, 4, 0, 16, 9, 12, 0, 0, 0, 0, 0, 8, 11, 6, 0], "percent_imaginary": 5.6}, "mean_frequency_cm-1": null, "zero_point_energy_meV_per_atom": null, "vibrational_entropy_J_per_K_mol_atoms": null, "isochoric_heat_capacity_J_per_K_mol_atoms": null}, "ground_state": {"method": "r²SCAN", "program": "our DFT code", "energy_above_hull_meV_per_atom": 55, "magnetic_order": "none"}, "notes_on_the_results": {"notes": ["There are imaginary modes at 3 of the 4 wavevectors that were calculated. The lowest calculated mode is 50i cm⁻¹ at q = (0, 0, 3/2). It has 72% of its kinetic energy on F and 28% on Ba. F moves furthest. So the crystal would distort at 0 K, unless zero-point motion prevents it. Heat can make such a structure stable, which harmonic phonons can't show.", "The sums over the modes don't count as values, since they need every mode to be real. With every imaginary mode, which is 5.6% of all, taken as a real one of the same size, the sums over the zone give a mean frequency of 269 cm⁻¹, a zero-point energy of 50.0 meV per atom, and at 298 K an entropy of 30.6 and a heat capacity of 20.8 J/(K·mol of atoms). The lowest gap in the spectrum runs from 160 to 212 cm⁻¹.", "The remaining notes are on the crystal's structure and ground state.", "The crystal lies 55 meV per atom above another structure of this formula, one built by analogy with a form of BaNiF₆, in space group R-3m."]}, "run_times": {"this_property": ["Our DFT code, r²SCAN single point, 43 runs: from 7 s (8 atoms, 128 k-points) to 37 s (16 atoms, 64 k-points) on 4 vCPUs, summing to 19 min.", "Our DFT code, r²SCAN DFPT permittivity and Born charges with their ground state (8 atoms, 5×5×5 k-mesh, further k-points of its own for the field's response): 9 s on 16 vCPUs (AMD EPYC).", "phonopy, phonon spectrum and thermal properties from given force constants (8 atoms): 3 s on 4 vCPUs (AMD EPYC).", "phonopy, phonon density of states from given force constants (8 atoms): 2 s on 4 vCPUs (AMD EPYC).", "phonopy, phonon dispersion from given force constants (8 atoms): 1 s on 4 vCPUs (AMD EPYC).", "Together these used 78 vCPU-minutes."]}}